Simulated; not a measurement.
{"formula": "PuPd5", "space_group": "Cmmm", "property": "orbital make-up of the electronic states", "method": {"name": "r²SCAN, with Löwdin's projections of the states", "program": "our DFT code", "known_error": "In our tests on 61 crystals, our DFT code and VASP agreed within 0.05 eV on a centre and 1 point on a share nine times in ten, but another choice of orbitals often changes a share by 10 to 60% of itself, and typically moves a centre by 0.1 eV, or by 0.3 for an early metal's d and 0.7 for a metal's p."}, "notes": ["Our DFT code projects the states on free atoms' orbitals, made orthogonal by Löwdin's method, and our own script averages over energy, so counts and shares are approximate.", "The remaining notes are on the crystal's structure and ground state.", "A partly filled 5f shell has several states in r²SCAN, and a calculation can end in one that is up to 0.1 eV per atom above the lowest, with another gap and another ranking of the magnetic orders. In our tests, r²SCAN's volumes for metals with moments on plutonium ran from 6% too small to 10% too large.", "The ground state's moments on plutonium are the spins alone, without the orbital moments that spin–orbit coupling brings. The real moments on plutonium, and their order, may be quite different, and in many such metals they vanish.", "DFT can miss strong correlation in the 5f bands of plutonium, so the real states at the Fermi level may be quite different.", "r²SCAN can give a metal moments that are too large, or that the real one lacks, and can choose the wrong order."], "caution": "The crystal's structure or ground state is in some doubt; see the notes after the results.", "structure": {"cell": {"a": 4.127, "b": 11.792, "c": 4.1}, "sites": [["Pu", "2a", 0, 0, 0], ["Pd", "2c", 0.5, 0, 0.5], ["Pd", "4i", 0, 0.332, 0], ["Pd", "4j", 0, 0.1688, 0.5]], "relaxed_in": "r²SCAN", "starting_structure": "a calculated one from the Alexandria database"}, "values": {"filled_shells": null, "shares_at_the_fermi_level_percent": null}, "ground_state": {"method": "r²SCAN", "program": "our DFT code", "energy_above_hull_meV_per_atom": 0, "magnetic_order": "ferromagnetic", "kind_of_order_is_decided_in_this_method": false}, "notes_on_the_results": {"notes": ["A run for this analysis departs from the ground state's: the energy differs by over 25 meV per atom and a moment differs by 0.29 μB. So one of the two isn't converged, or they are in different states. For that reason its figures, which follow, don't count as the crystal's values. Filled states per atom, of the shells that this analysis covers, with their centre, and in brackets their mean energies around the 10% and the 90% mark: Pu 6d, 2.5 electrons at −3.20 eV (−4.76 to −0.98); Pu 5f, 5.1 electrons at −1.45 eV (−3.09 to −0.25); Pd 4d, 9.3 electrons at −2.61 eV (−4.35 to −0.79). Energies are from the Fermi level, and states are counted down to −12 eV, or −17 for Pu 6d. A shell may have gaps between its marks, and a little weight in a distant band can pull either one far out. The d shell of Pu is wide enough to take in part of its neighbours' states, so its count can be too high. In reality the 5f states of Pu are much changed by spin–orbit coupling and by correlation, which are left out, so their figures are only a rough guide.", "A run for this analysis departs from the ground state's: the energy differs by over 25 meV per atom and a moment differs by 0.29 μB. So one of the two isn't converged, or they are in different states. For that reason its figures, which follow, don't count as the crystal's values. States at the Fermi level, per eV and per atom of each element: Pu 6d 0.180, Pu 5f 2.245 and Pd 4d 0.202. So the states there are 5% Pu 6d, 59% Pu 5f, 27% Pd 4d and 9% in other orbitals. The d shell of Pu is wide enough to take in part of its neighbours' states, so its share can be too high. All the states, of both spins, per eV and atom: 0.630 at the Fermi level. Below it they average 0.895 over 0.3 eV and 1.645 over 1.5 eV, and above it 0.621 and 0.559. Within 1.5 eV of the Fermi level, and averaged over about 0.1 eV, that density is highest (2.32) at the lower end of that range. It is lowest (0.30) at +1.45 eV. In reality the 5f states of Pu are much changed by spin–orbit coupling and by correlation, which are left out, so their figures are only a rough guide.", "The remaining notes are on the crystal's structure and ground state.", "Spin–orbit coupling takes the ground state's density of states at the Fermi level from 0.63 to 0.42 per eV per atom. So large a change may come from a sharp peak, and is then unreliable.", "Its orders lie further apart than couplings of spins could put them, mostly by their fillings of the 5f orbitals, so the order is in doubt."]}, "run_times": {"this_property": ["Our DFT code, r²SCAN single point with density of states, 2 runs (6 atoms, 4,624-point k-mesh for the density of states, spin-polarised): 2.2 min (9×9×9 k-mesh) and 2.5 min (2,548 k-points) on 16 vCPUs (Intel Xeon)."]}}